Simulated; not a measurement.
{"formula": "Ca3Rh2Ge7", "space_group": "Cmmm", "property": "orbital make-up of the electronic states", "method": {"name": "r²SCAN, with Löwdin's projections of the states", "program": "our DFT code", "known_error": "In our tests on 61 crystals, our DFT code and VASP agreed within 0.05 eV on a centre and 1 point on a share nine times in ten, but another choice of orbitals often changes a share by 10 to 60% of itself, and typically moves a centre by 0.1 eV, or by 0.3 for an early metal's d and 0.7 for a metal's p."}, "notes": ["Our DFT code projects the states on free atoms' orbitals, made orthogonal by Löwdin's method, and our own script averages over energy, so counts and shares are approximate.", "A shell's centre is the mean energy of the middle 80% of its filled states, over all its element's atoms, and its marks are the means around their 10% and 90% points. Its count includes its share of the bonds, so a formally empty shell has one too.", "Energies are from the Fermi level, and states are counted down to −12 eV, or −17 for Ge 4s and Ge 4p. A shell may have gaps between its marks, so its centre is a mean and needn't be a level. Weight in a distant band can pull a mark far out, and the centre too.", "Densities of states are of both spins, and are converged to about 5%, except beside narrow peaks and in dips. Those at the Fermi level are averaged over about 0.1 eV, so beside a steep edge they take in its tail.", "The rest of the states lies in shells that aren't named, such as most elements' outer s, or in no orbital, as between the atoms. Most metals' empty p shells aren't projected on, so their neighbours' counts and shares take in part of that weight.", "The empty d shell of Ca is projected on for the shares, and not for the counts.", "The d shell of Ca is wide enough to take in part of the neighbours' states, so its weight at the Fermi level can be too high."], "values": {"filled_shells": {"Rh 4d": {"electrons_per_atom": 8.5, "centre_eV": -3.08, "lower_mark_eV": -5.0, "upper_mark_eV": -1.2}, "Ge 4s": {"electrons_per_atom": 1.6, "centre_eV": -8.5, "lower_mark_eV": -10.9, "upper_mark_eV": -3.3}, "Ge 4p": {"electrons_per_atom": 2.9, "centre_eV": -3.07, "lower_mark_eV": -7.2, "upper_mark_eV": -0.7}}, "states_at_the_fermi_level_per_eV_per_atom": 0.4, "mean_states_per_eV_per_atom_in_ranges_from_the_fermi_level": {"−1.5 to 0 eV": 0.5, "−0.3 to 0 eV": 0.44, "0 to 0.3 eV": 0.45, "0 to 1.5 eV": 0.35}, "shares_at_the_fermi_level_percent": {"Ge 4p": 50, "Rh 4d": 22, "Ca 3d": 15, "Ge 4s": 9, "the rest": 4}, "states_at_the_fermi_level_per_eV_per_atom_of_its_element": {"Ca 3d": 0.24, "Rh 4d": 0.52, "Ge 4s": 0.063, "Ge 4p": 0.35}}, "structure": {"cell": {"a": 4.224, "b": 25.714, "c": 4.4}, "sites": [["Ca", "2a", 0, 0, 0], ["Ca", "4j", 0, 0.3183, 0.5], ["Rh", "4i", 0, 0.1276, 0], ["Ge", "2c", 0.5, 0, 0.5], ["Ge", "4i", 0, 0.2215, 0], ["Ge", "4i", 0, 0.4181, 0], ["Ge", "4j", 0, 0.0836, 0.5]], "relaxed_in": "r²SCAN", "starting_structure": "a calculated one from the Alexandria database"}, "ground_state": {"method": "r²SCAN", "program": "our DFT code", "energy_above_hull_meV_per_atom": 103, "magnetic_order": "none"}, "notes_on_the_results": {"notes": ["Within 1.5 eV of the Fermi level the density of states, per eV and atom and averaged over about 0.1 eV, is highest (0.62) at −1.35 eV. Within 1.5 eV of the Fermi level it is lowest (0.26) at +1.40 eV."]}, "run_times": {"this_property": ["Our DFT code, r²SCAN single point with density of states, 2 runs (12 atoms, 648 k-points, 3,840-point k-mesh for the density of states): 99 s to 2.0 min each on 16 vCPUs (Intel Xeon).", "Of these, the runs added for the analysis of the shells (methods run: r²SCAN) used 26 vCPU-minutes.", "Of these, the runs added for the analysis of the Fermi level (methods run: r²SCAN) used 32 vCPU-minutes.", "A calculation may also rest on runs that weren't added for it."]}}